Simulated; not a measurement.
{"formula": "Na2SrGeI6", "space_group": "R3", "property": "electric field gradients and quadrupole couplings", "method": {"name": "r²SCAN+rVV10", "program": "dft", "known_error": "In our tests on 74 crystals, 83 quadrupole couplings of various elements lay typically 10% from the measured ones, and within 25% four times in five, though small ones can be far off."}, "notes": ["The gradients are for atoms at rest. Vzz is the tensor's principal value of largest size. A coupling is the size of eQVzz/h, for the isotope's tabulated quadrupole moment Q (Stone, IAEA, INDC(NDS)-0833, 2021). A site's number counts its element's sites in the structure's order.", "Spin–orbit coupling is left out, which can move the gradients at and beside I. In our tests it moved some heavy elements' by next to nothing, and Bi's in Bi₂Se₃ by over half.", "The remaining notes are on the crystal's structure and ground state.", "The gap of a halide in r²SCAN+rVV10 is typically 25 to 35% too narrow, by our tests.", "With spin–orbit coupling a gap in r²SCAN+rVV10 is usually too narrow, so it needn't be nearer the real one than the gap without."], "values": {"sites": {"Na1": {"Vzz_1e21_V_per_m2": 0.144, "asymmetry": 0.0, "isotope": "23Na", "quadrupole_coupling_size_MHz": 0.363, "highest_NQR_line_MHz": 0.182}, "Na2": {"Vzz_1e21_V_per_m2": 0.009, "asymmetry": 0.0, "isotope": "23Na", "quadrupole_coupling_size_MHz": 0.023, "highest_NQR_line_MHz": 0.011}, "Sr": {"Vzz_1e21_V_per_m2": 0.184, "asymmetry": 0.0, "isotope": "87Sr", "quadrupole_coupling_size_MHz": 1.36, "highest_NQR_line_MHz": 0.226}, "Ge": {"Vzz_1e21_V_per_m2": -0.046, "asymmetry": 0.0, "isotope": "73Ge", "quadrupole_coupling_size_MHz": 0.217, "highest_NQR_line_MHz": 0.036}, "I1": {"Vzz_1e21_V_per_m2": 23.3, "asymmetry": 0.45, "Vzz_axis": "towards a neighbouring Ge", "isotope": "127I", "quadrupole_coupling_size_MHz": 388, "highest_NQR_line_MHz": 112}, "I2": {"Vzz_1e21_V_per_m2": 25.9, "asymmetry": 0.43, "Vzz_axis": "towards a neighbouring Ge", "isotope": "127I", "quadrupole_coupling_size_MHz": 431, "highest_NQR_line_MHz": 125}}}, "structure": {"cell": {"a": 7.854, "c": 21.54}, "sites": [["Na", "3a", 0, 0, 0], ["Na", "3a", 0, 0, 0.494], ["Sr", "3a", 0, 0, 0.186], ["Ge", "3a", 0, 0, 0.6813], ["I", "9b", 0.0085, 0.7007, 0.5954], ["I", "9b", 0.0148, 0.3313, 0.7566]], "relaxed_in": "r²SCAN+rVV10", "starting_structure": "a calculated one from the Alexandria database"}, "ground_state": {"method": "r²SCAN+rVV10", "program": "dft", "energy_above_hull_meV_per_atom": 48, "magnetic_order": "none"}, "notes_on_the_results": {"notes": ["By Löwdin's projections, I1's p orbital along the axis of Vzz holds 1.66 electrons, and the two across it 1.88 each on average; I2's p orbital along the axis of Vzz holds 1.66 electrons, and the two across it 1.88 each on average. These counts move charge from anions to cations, so they compare only between sites with like neighbours, and to about 0.03 electron. In our tests such counts followed large changes of a gradient, but not always those of about 10%."]}, "run_times": {"this_property": ["r²SCAN+rVV10 single point with electric field gradients (10 atoms, 100 k-points): 30 s on 4 vCPUs (Intel Xeon).", "r²SCAN+rVV10 single point (10 atoms, 100 k-points): 38 s on 4 vCPUs (Intel Xeon).", "Together these used 4.5 vCPU-minutes."]}}